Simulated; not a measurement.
{"formula": "Ag4MgF6", "space_group": "P4/mnc", "property": "Bader charges", "method": {"name": "r²SCAN, with Bader's analysis of the density", "program": "our DFT code", "known_error": "In our tests on over 100 crystals, our DFT code's and VASP's mean charges of an element differed by 0.01 e in the median, and by about 0.3 e at most, in perchlorates, where our DFT code's match a calculation with all the electrons."}, "notes": ["A Bader charge is not an oxidation state: in a salt it's usually smaller, and in an alloy it also counts how the atoms share the space.", "Our own script averages the atoms' charges, and gives any maximum of the density on a bond between two like atoms of a non-metal or metalloid to those atoms.", "The remaining notes are on the crystal's structure and ground state.", "r²SCAN puts Cu's and Ag's filled d levels too high, so such a compound's gap is typically 1 to 2 eV too narrow, and can close."], "values": {"mean_charges_e": {"Ag": 0.76, "Mg": 1.77, "F": -0.8}, "mean_basin_volumes_Å3": {"Ag": 17.9, "Mg": 4.2, "F": 12.8}}, "structure": {"cell": {"a": 6.533, "c": 7.156}, "sites": [["Ag", "8g", 0.1512, 0.6512, 0.25], ["Mg", "2a", 0, 0, 0], ["F", "4e", 0, 0, 0.2719], ["F", "8h", 0.0978, 0.2887, 0]], "relaxed_in": "r²SCAN", "starting_structure": "a calculated one from the Alexandria database"}, "ground_state": {"method": "r²SCAN", "program": "our DFT code", "energy_above_hull_meV_per_atom": 75, "magnetic_order": "none"}, "run_times": {"this_property": ["Our DFT code, r²SCAN single point with Bader charges (22 atoms, 128 k-points): 23 s on 4 vCPUs (AMD EPYC)."]}}